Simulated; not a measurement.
{"formula": "Ge2VF8", "space_group": "P-1", "property": "refractive index and optical absorption", "method": {"name": "r²SCAN+U+rVV10 by independent particles, moved to HSE06's gap, without excitons, local fields, phonons or spin–orbit coupling", "program": "dft", "known_error": "We have no test on magnets, and in our tests on 54 other crystals with direct gaps over 1.2 eV, it missed the refractive index measured below the gap by 3% on average."}, "notes": ["In a magnet one shift for all transitions is crude, and those within an ion's own shell, which colour many such crystals, are missing. Local fields would lower the index and the absorption most for light polarised perpendicular to its chains.", "The onsets share the error of HSE06's gap. In our tests on 44 magnetic insulators of 3d metals, HSE06 missed the measured gap, mostly an edge of absorption, by 0.7 eV on average, and was usually too wide.", "The remaining notes are on the crystal's structure and ground state.", "In our tests on five chlorides and bromides, the gap in r²SCAN with a U was up to 1.5 eV too narrow. We have tested no fluoride, whose gap may be several eV too narrow.", "r²SCAN+U+rVV10 can choose the wrong magnetic order, or give one to a crystal that really has none.", "A U can give moments to a compound with one d electron that really has none, as it does the metal SrVO₃, and VO₂, whose ions really pair."], "caution": "The crystal's structure or ground state is in some doubt; see the notes after the results.", "structure": {"cell": {"a": 4.808, "b": 5.284, "c": 7.198, "alpha": 109.69, "beta": 104.24, "gamma": 97.15}, "sites": [["Ge", "2i", 0.228, 0.6832, 0.3668], ["V", "1a", 0, 0, 0], ["F", "2i", 0.1865, 0.9331, 0.8144], ["F", "2i", 0.2243, 0.7986, 0.1329], ["F", "2i", 0.2871, 0.335, 0.1695], ["F", "2i", 0.3755, 0.2146, 0.5376]], "relaxed_in": "r²SCAN+U+rVV10 (U = 1 eV on V)", "starting_structure": "a calculated one from the Alexandria database"}, "values": {"refractive_index_at_long_wavelengths": 1.72, "electronic_permittivity": 2.95, "refractive_index_at_589_nm": 1.79, "refractive_index_at_589_nm_by_polarisation": {"nearly perpendicular to the bc plane": 1.68, "at 13° from b": 1.82, "at 7° from c": 1.86}, "birefringence_at_long_wavelengths": 0.135, "birefringence_at_589_nm": 0.183, "abbe_number": null, "onset_of_direct_absorption_at_1_per_μm_eV": 2.64, "onset_above_band_gap_eV": 0.06, "onset_of_direct_absorption_at_10_per_μm_eV": 3.23, "direct_absorption_at_589_nm_per_μm": 0, "efficiency_of_an_ideal_solar_cell_0.5_μm_thick_by_direct_absorption_percent": 9.7}, "ground_state": {"method": "r²SCAN+U+rVV10", "program": "dft", "energy_above_hull_meV_per_atom": 121, "magnetic_order": "antiferromagnetic", "kind_of_order_is_decided_in_this_method": false}, "notes_on_the_results": {"notes": ["Every transition is moved up by 1.00 eV, which makes the least direct gap 2.60 eV, as in HSE06. That is also its band gap, to within 0.02 eV.", "The transition across r²SCAN+U+rVV10's least direct gap is weak: its Kane energy 2|p|²/m is 0.06 eV, as a mean over polarisations. No transition at that point up to 3.0 eV higher has a mean Kane energy of 1 eV.", "Some polarisation reaches 1 per μm at 2.60 eV, and at 2.87 eV all of them do, a spread of 0.26 eV. The first polarisation lies at 25° from c and the last at 4° from a, 80° apart.", "Up to 10 eV, the mean ε₂, smoothed by 0.1 eV, has peaks of 0.94 at 3.2 eV, 1.8 at 6.0 eV, 3.3 at 7.2 eV and 3.5 at 7.8 eV.", "The mean index rises by 0.1112 from 656 to 486 nm, for an Abbe number of 7.1, which doesn't count, since the crystal absorbs at or near those wavelengths.", "Sunlight (AM1.5G) offers 5.2 mA/cm² above the band gap of 2.59 eV, of which a film 500 nm thick on a mirror, with no reflection at its front, absorbs 4.6. With only the radiative loss of a perfect absorber with that gap, a film's efficiency would be 9.7%.", "The remaining notes are on the crystal's structure and ground state.", "The crystal's relaxation began in space group C2/m with 11 atoms in the primitive cell, and didn't keep that symmetry.", "The magnetic order is undecided, since the lowest states are too close to rank with confidence."]}, "run_times": {"this_property": ["HSE06 single point with band energies (22 atoms, 24 k-points, bands at 5 k-points, spin-polarised): 49 s on 16 vCPUs (AMD EPYC).", "r²SCAN+U+rVV10 single point with independent-particle optics (22 atoms, 140 k-points, 70-point k-mesh for the optics, 176 bands, k·p interpolation between the k-points, spin-polarised): 67 s on 16 vCPUs (AMD EPYC).", "r²SCAN+U+rVV10 single point with independent-particle optics (22 atoms, 140 k-points, 1 k-point for the optics, 42 empty bands, spin-polarised): 55 s on 16 vCPUs (AMD EPYC).", "Together these used 46 vCPU-minutes."]}}